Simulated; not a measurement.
{"formula": "Fe4O5", "space_group": "Cmcm", "property": "refractive index and optical absorption", "method": {"name": "r²SCAN+U by independent particles, moved to HSE06's gap, without excitons, local fields, phonons or spin–orbit coupling", "program": "dft", "known_error": "We have no test on magnets, and in our tests on 54 other crystals with direct gaps over 1.2 eV, it missed the refractive index measured below the gap by 3% on average."}, "notes": ["In a magnet one shift for all transitions is crude, and those within an ion's own shell, which colour many such crystals, are missing. Its magnetic order, with its orbitals, has less symmetry than the given structure, and so adds to any difference between polarisations. Domains, or warmth, would average that part out.", "The onsets share the error of HSE06's gap. In our tests on 44 magnetic insulators of 3d metals, HSE06 missed the measured gap, mostly an edge of absorption, by 0.7 eV on average, and was usually too wide.", "The remaining notes are on the crystal's structure and ground state.", "In our tests on oxides, the gap in r²SCAN with a U missed measured ones by 0.5 eV on average, and was about as often too wide as too narrow.", "r²SCAN+U can choose the wrong magnetic order, or give one to a crystal that really has none."], "caution": "Some of these results are doubtful; see the notes after them.", "structure": {"cell": {"a": 2.885, "b": 9.946, "c": 12.592}, "sites": [["Fe", "4a", 0, 0, 0], ["Fe", "4c", 0, 0.4944, 0.25], ["Fe", "8f", 0, 0.2625, 0.6156], ["O", "4c", 0, 0.8458, 0.25], ["O", "8f", 0, 0.0794, 0.1484], ["O", "8f", 0, 0.3654, 0.0358]], "relaxed_in": "r²SCAN+U (U = 2.5 eV on Fe)", "starting_structure": "a measured one from the Crystallography Open Database"}, "values": {"refractive_index_at_long_wavelengths": 2.53, "electronic_permittivity": 6.38, "refractive_index_at_589_nm": 2.32, "refractive_index_at_589_nm_by_polarisation": {"along a": 2.73, "along b": 2.1, "along c": 2.13}, "birefringence_at_long_wavelengths": 0.138, "birefringence_at_589_nm": 0.633, "abbe_number": null, "onset_of_direct_absorption_at_1_per_μm_eV": 1.45, "onset_above_band_gap_eV": 0.0, "onset_of_direct_absorption_at_10_per_μm_eV": 1.73, "direct_absorption_at_589_nm_per_μm": 8.4, "efficiency_of_an_ideal_solar_cell_0.5_μm_thick_by_direct_absorption_percent": 32.3}, "ground_state": {"method": "r²SCAN+U", "program": "dft", "energy_above_hull_meV_per_atom": 68, "magnetic_order": "antiferromagnetic", "kind_of_order_is_decided_in_this_method": false}, "notes_on_the_results": {"notes": ["Every transition is moved up by 0.48 eV, which makes the least direct gap 1.45 eV, as in HSE06. That is also its band gap.", "The transition across r²SCAN+U's least direct gap is weak: its Kane energy 2|p|²/m is 0.04 eV, as a mean over polarisations (0.00 along a, 0.00 along b and 0.13 along c). No transition at that point up to 3.0 eV higher has a mean Kane energy of 1 eV.", "Some polarisation reaches 1 per μm at 1.45 eV, and at 1.93 eV all of them do, a spread of 0.48 eV. By axis, it is first reached at 1.93 eV along a, 1.54 eV along b and 1.45 eV along c.", "Up to 8 eV, the mean ε₂, smoothed, has peaks of 3.5 at 1.8 eV and 5.3 at 4.5 eV.", "Light of 589 nm lies above the direct gap, so the index there is the real part of a complex one, which we haven't tested and which can change fast with the wavelength. The mean index doesn't rise from 656 nm to 486, where it is 2.55 and 2.54, so it has no Abbe number.", "Sunlight (AM1.5G) offers 31.0 mA/cm² above the band gap of 1.45 eV, of which a film 500 nm thick on a mirror, with no reflection at its front, absorbs 30.5. With only the radiative loss of a perfect absorber with that gap, a film's efficiency would be 32.3%.", "The order of its spins splits polarisations that the given structure makes alike, so the spread of the onsets is unsure, and the birefringence may owe something to that order.", "The remaining notes are on the crystal's structure and ground state.", "An atom of Fe has a shortest bond of 2.03 Å, against 2.20 in the starting structure.", "The lowest calculated mixture of competing phases rests on the fitted energy of Fe, with which that metal's compounds are usually off by 0.1 eV for each of its atoms, and seldom by over 0.3. Alloys and other metal-rich compounds of Fe are left out in r²SCAN+U, and one of them might lower the mixture.", "The magnetic order is undecided, since the lowest states are too close to rank with confidence.", "In its magnetic order, a distortion shifts atoms by up to 0.03 Å, which is averaged out in the structure that is given."]}, "run_times": {"this_property": ["HSE06 single point with band energies, 2 runs (36 atoms, 20 k-points, bands at 4 k-points, spin-polarised): 19 to 25 min each on 16 vCPUs (AMD EPYC).", "PBEsol+U single point, 2 runs (36 atoms, 10 k-points, spin-polarised): 35 to 45 s each on 4 vCPUs.", "PBEsol+U search for the lowest filling of the orbitals (36 atoms, 10 k-points, spin-polarised, light settings): 42 s on 16 vCPUs (Intel Xeon).", "r²SCAN+U single point with independent-particle optics, 2 runs (36 atoms, 126 k-points, spin-polarised): 4.6 min (1 k-point for the optics, 124 empty bands) and 80 min (168 empty bands) on 16 vCPUs (Intel Xeon).", "Together these used 35 vCPU-hours."]}}